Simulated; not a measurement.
{"material": "amorphous SiO₂/largely crystalline HfO₂ with an oxide layer of 50% Lu and 50% Mo", "family": "dipole layers between amorphous silica and largely crystalline hafnia", "design": {"dopant": "Lu", "codopant": "Mo", "share": 50}, "added_cations_1e14_per_cm2": {"Lu": 3.63, "Mo": 3.63}, "method": "Learned potentials made this structure. NEP89 quenched the two films, and PET-MAD relaxed them, and then, with every mass set to 25 u, melted the middle of the stack at 5000 K, held it at 3200 K for 4.5 ps, cooled it to 1400 K in 9 ps and then to 100 K, and relaxed it. r²SCAN at 500 eV (PAW, Γ point, dipole correction) then relaxed it for up to 12 steps, towards 0.12 eV/Å. Atoms tagged 0 stayed where the potentials put them, and those tagged 2 moved as one body. The undoped stacks' and crystalline oxides' values were calculated beforehand in the DFT code, with the same PAW files. A threshold shift is the vacuum step of a blank, which is the same stack with a layer of HfO₂, less this stack's.", "check_against_measurements": "This method missed its check: for six elements, differences between mean shifts were 0.32 V off, where 0.25 was allowed and predicting no change gives 0.44. That supports a large change's direction, and not its size. The other quantities are unchecked. No measured shift was compared for Lu. No measured shift was compared for Mo.", "limits": "There is no silicon channel, gate metal or fixed charge, and the layer was put at the interface by hand. The potentials have no explicit long-range electrostatics. PET-MAD's energies favour large dipoles more than r²SCAN's do, so it probably exaggerates differences between layers. The slab's free faces can set its gap. The melt's height is fixed by an assumed volume for each oxide, which the added thickness mostly repeats.", "note": "This is one small glass. Its step scatters from glass to glass by 0.6 to 1.2 V, depending on the layer, so only the mean of many is a prediction. A state's shares are as the DFT code divides it among the atoms, and another division would give other shares.", "zero_of_the_shifts": "The blank only adds HfO₂ to HfO₂, which should shift nothing, yet its vacuum step lies 0.26 ± 0.05 V from that of the stack with no layer, for an unknown cause. So the zero of these shifts is unsure by about that much, and those from the blank were mostly more negative than the measured ones. This layer's mean shift is negative from the blank and positive from the stack with no layer, so the calculation doesn't show which way it moves a threshold.", "threshold_shift_of_all_cells_V": {"mean": -0.122, "standard_error": 0.081, "cells": 127, "mean_from_the_stack_with_no_layer": 0.147}, "r2SCAN": {"vacuum_step_hafnia_less_silica_eV": -0.5, "slab_gap_eV": 2.157, "highest_filled_state_shares": {"Si": 0.0, "O": 0.95, "Hf": 0.05, "Mo": 0.0, "Lu": 0.0}, "lowest_empty_state_shares": {"Si": 0.02, "O": 0.39, "Hf": 0.0, "Mo": 0.57, "Lu": 0.02}, "threshold_shift_V": -0.98, "largest_force_left_eV_per_angstrom": 0.083, "dopants": {"Lu": {"effective_coordination_number": 4.55, "oxygen_bond_angstrom": 2.163, "share_of_its_oxygens_on_Si": 0.44, "share_of_its_oxygens_on_Hf": 0.31}, "Mo": {"effective_coordination_number": 4.1, "oxygen_bond_angstrom": 1.803, "share_of_its_oxygens_on_Si": 0.21, "share_of_its_oxygens_on_Hf": 0.47}}, "Si_O_Si_bridges": 41, "oxygens_on_one_Si": 14, "O_O_bonds": 0}, "structure_from_the_learned_potentials": {"cell_angstrom": [10.5, 10.5, 30.0], "elements": "Si O Si O O O O O O Si O O Si O O O Si O O O Si O O O Si O O O O O Si O Si Si Si Si Si Si O O O O O Si Si O O O Si O O Si O Si Si O O Si O Si O O O O Si O O O O O Si O O Hf O O O O O O O O Hf Hf O Hf O O Hf O O O O O O O O O Hf Hf Hf Hf Hf Hf Hf O Hf O O O O O Hf Hf Hf Hf O O O Hf O O O Hf O O O Hf O O O O O Hf Hf O O O O Hf O Hf O O O O O Mo O O Mo O O O Lu Lu O Mo O O Mo Lu O Lu O O O O O O", "tags": "00101001100001000111111100000101000011100011011011010110011001000110111021122122111211212121211222121211122111121121221122221122221212211212122111111111111111111111111111", "positions_angstrom": [[4.132, 8.754, 5.967], [2.688, 8.373, 5.265], [10.368, 9.777, 11.96], [7.721, 10.191, 6.328], [8.866, 9.144, 11.967], [3.812, 10.216, 6.575], [1.936, 1.716, 6.086], [5.158, 1.611, 9.985], [3.103, 9.288, 12.333], [5.612, 3.394, 6.679], [0.353, 2.418, 8.175], [10.269, 0.332, 6.681], [8.254, 7.881, 8.502], [9.214, 2.828, 10.346], [8.756, 3.938, 7.938], [3.432, 5.638, 8.385], [9.342, 2.672, 8.769], [3.922, 9.989, 9.964], [5.196, 6.273, 13.509], [6.318, 1.542, 14.027], [3.976, 8.825, 11.046], [6.519, 3.598, 11.031], [8.556, 2.522, 12.979], [1.379, 6.256, 10.044], [0.407, 1.832, 6.637], [3.043, 1.366, 8.355], [9.001, 9.326, 8.485], [4.945, 4.82, 6.256], [0.233, 7.231, 5.587], [0.65, 8.795, 10.849], [9.237, 6.753, 6.025], [3.433, 7.623, 10.106], [8.638, 3.799, 6.311], [2.546, 6.866, 9.01], [3.883, 5.871, 6.83], [1.753, 7.31, 6.112], [0.796, 7.198, 11.27], [7.37, 2.812, 14.041], [6.434, 4.126, 13.619], [9.83, 2.774, 5.81], [2.514, 5.866, 5.935], [5.71, 3.415, 8.283], [1.478, 10.464, 16.293], [1.301, 1.36, 20.119], [7.04, 8.724, 6.109], [5.985, 8.671, 14.235], [4.93, 8.58, 20.015], [8.46, 1.379, 8.291], [5.462, 3.167, 9.837], [10.228, 0.851, 11.725], [4.424, 7.41, 6.855], [8.497, 7.608, 11.548], [5.634, 8.903, 5.305], [5.956, 7.675, 13.021], [9.731, 2.42, 11.854], [9.16, 6.843, 7.648], [8.917, 5.226, 5.597], [3.632, 1.05, 9.843], [7.965, 7.472, 10.017], [3.354, 1.25, 6.786], [6.888, 8.104, 7.631], [9.821, 6.669, 11.642], [7.098, 3.296, 6.014], [4.581, 2.198, 6.275], [8.854, 0.055, 7.441], [1.806, 10.454, 19.442], [3.794, 3.982, 12.891], [1.863, 7.658, 7.732], [7.431, 7.095, 12.616], [5.402, 8.447, 11.684], [2.08, 8.566, 13.37], [8.114, 7.74, 5.362], [9.095, 1.519, 24.68], [8.093, 2.346, 17.462], [6.241, 3.393, 18.248], [6.286, 1.517, 24.731], [9.096, 5.022, 24.678], [5.082, 1.544, 20.138], [1.356, 3.268, 22.919], [3.851, 8.518, 24.682], [7.954, 8.482, 21.176], [6.257, 6.191, 17.384], [4.673, 2.174, 17.666], [10.39, 10.266, 24.307], [4.683, 3.305, 15.917], [4.363, 3.37, 20.666], [3.846, 1.524, 24.676], [2.658, 1.623, 21.036], [7.723, 1.519, 23.208], [5.354, 5.2, 20.327], [3.887, 6.767, 22.722], [0.698, 9.459, 13.341], [9.102, 8.52, 24.681], [10.074, 2.153, 16.432], [7.78, 3.198, 15.552], [3.843, 5.022, 24.682], [6.285, 5.017, 24.732], [3.881, 3.275, 22.722], [6.993, 5.084, 19.071], [5.14, 6.768, 24.307], [3.342, 9.51, 16.487], [2.475, 5.02, 23.206], [9.413, 3.025, 20.532], [9.182, 6.874, 20.616], [4.119, 6.873, 20.625], [6.606, 3.269, 22.918], [10.393, 6.768, 24.303], [1.327, 5.065, 17.435], [7.26, 9.471, 18.915], [7.908, 1.626, 21.149], [10.151, 8.88, 20.111], [9.132, 3.267, 22.724], [1.522, 4.836, 19.532], [3.97, 10.378, 20.188], [7.723, 5.019, 23.207], [1.42, 8.309, 19.424], [9.135, 10.267, 22.723], [1.036, 5.019, 24.729], [1.928, 2.092, 14.416], [8.716, 10.341, 20.46], [1.036, 1.517, 24.735], [6.292, 8.52, 24.733], [6.609, 10.268, 22.915], [5.135, 3.269, 24.305], [7.94, 5.143, 20.963], [7.931, 6.95, 18.968], [6.611, 6.77, 22.921], [5.143, 10.267, 24.306], [1.359, 10.269, 22.919], [3.886, 10.265, 22.724], [10.495, 4.717, 20.83], [9.136, 6.77, 22.721], [0.873, 2.774, 19.402], [2.478, 8.52, 23.208], [2.472, 1.519, 23.208], [2.606, 8.462, 21.052], [2.831, 4.899, 21.115], [1.362, 6.77, 22.913], [8.882, 1.129, 18.828], [10.386, 3.267, 24.308], [1.932, 8.149, 17.39], [7.728, 8.519, 23.209], [1.043, 8.517, 24.73], [2.825, 6.587, 19.195], [2.68, 1.705, 10.947], [2.472, 2.335, 17.072], [3.53, 3.503, 18.94], [6.845, 8.186, 17.799], [5.551, 6.063, 11.011], [6.477, 1.17, 17.079], [1.905, 6.436, 16.472], [7.812, 8.66, 16.463], [0.425, 3.411, 12.176], [3.522, 5.981, 15.926], [2.277, 3.651, 11.392], [6.326, 10.325, 15.384], [0.327, 6.619, 19.392], [5.357, 4.753, 12.036], [10.435, 1.17, 20.959], [1.752, 7.128, 12.592], [1.25, 1.697, 16.026], [4.155, 2.214, 14.236], [8.654, 3.863, 18.768], [5.496, 5.243, 15.546], [4.247, 0.448, 15.456], [2.749, 8.469, 14.826], [5.234, 8.72, 17.002], [0.806, 6.483, 15.201], [3.948, 0.22, 18.166], [4.214, 4.05, 10.424]]}, "structure_after_r2SCAN": {"cell_angstrom": [10.5, 10.5, 30.0], "elements": "Si O Si O O O O O O Si O O Si O O O Si O O O Si O O O Si O O O O O Si O Si Si Si Si Si Si O O O O O Si Si O O O Si O O Si O Si Si O O Si O Si O O O O Si O O O O O Si O O Hf O O O O O O O O Hf Hf O Hf O O Hf O O O O O O O O O Hf Hf Hf Hf Hf Hf Hf O Hf O O O O O Hf Hf Hf Hf O O O Hf O O O Hf O O O Hf O O O O O Hf Hf O O O O Hf O Hf O O O O O Mo O O Mo O O O Lu Lu O Mo O O Mo Lu O Lu O O O O O O", "tags": "00101001100001000111111100000101000011100011011011010110011001000110111021122122111211212121211222121211122111121121221122221122221212211212122111111111111111111111111111", "positions_angstrom": [[4.132, 8.754, 5.967], [2.688, 8.373, 5.265], [10.347, 9.711, 11.908], [7.721, 10.191, 6.328], [8.857, 9.052, 11.972], [3.812, 10.216, 6.575], [1.936, 1.716, 6.086], [5.187, 1.57, 9.965], [3.121, 9.273, 12.287], [5.612, 3.394, 6.679], [0.353, 2.418, 8.175], [10.269, 0.332, 6.681], [8.254, 7.881, 8.502], [9.203, 2.823, 10.335], [8.756, 3.938, 7.938], [3.432, 5.638, 8.385], [9.342, 2.672, 8.769], [3.925, 9.97, 9.912], [5.13, 6.243, 13.384], [6.24, 1.53, 13.848], [3.992, 8.82, 11.004], [6.512, 3.616, 10.98], [8.529, 2.432, 12.912], [1.371, 6.204, 9.993], [0.407, 1.832, 6.637], [3.043, 1.366, 8.355], [9.001, 9.326, 8.485], [4.945, 4.82, 6.256], [0.233, 7.231, 5.587], [0.603, 8.732, 10.78], [9.237, 6.753, 6.025], [3.401, 7.619, 10.109], [8.638, 3.799, 6.311], [2.546, 6.866, 9.01], [3.883, 5.871, 6.83], [1.753, 7.31, 6.112], [0.779, 7.143, 11.21], [7.305, 2.783, 13.906], [6.442, 4.144, 13.49], [9.83, 2.774, 5.81], [2.514, 5.866, 5.935], [5.71, 3.415, 8.283], [1.423, 10.392, 16.053], [1.18, 1.36, 19.897], [7.04, 8.724, 6.109], [6.009, 8.602, 14.132], [4.816, 8.602, 19.858], [8.46, 1.379, 8.291], [5.465, 3.133, 9.821], [10.2, 0.781, 11.639], [4.424, 7.41, 6.855], [8.499, 7.524, 11.527], [5.634, 8.903, 5.305], [5.953, 7.615, 12.926], [9.72, 2.352, 11.819], [9.16, 6.843, 7.648], [8.917, 5.226, 5.597], [3.651, 1.036, 9.833], [7.97, 7.429, 9.999], [3.354, 1.25, 6.786], [6.888, 8.104, 7.631], [9.824, 6.588, 11.611], [7.098, 3.296, 6.014], [4.581, 2.198, 6.275], [8.854, 0.055, 7.441], [1.683, 10.452, 19.223], [3.766, 3.997, 12.814], [1.863, 7.658, 7.732], [7.406, 6.971, 12.545], [5.429, 8.416, 11.595], [2.088, 8.508, 13.287], [8.114, 7.74, 5.362], [8.958, 1.517, 24.456], [8.004, 2.297, 17.303], [6.126, 3.385, 18.05], [6.149, 1.514, 24.506], [8.959, 5.019, 24.453], [4.946, 1.556, 19.911], [1.219, 3.266, 22.694], [3.714, 8.515, 24.457], [7.838, 8.462, 20.951], [6.223, 6.155, 17.154], [4.563, 2.138, 17.516], [10.253, 10.264, 24.082], [4.584, 3.197, 15.727], [4.254, 3.399, 20.458], [3.709, 1.522, 24.452], [2.529, 1.62, 20.821], [7.587, 1.516, 22.983], [5.244, 5.214, 20.1], [3.75, 6.765, 22.497], [0.707, 9.401, 13.266], [8.965, 8.517, 24.456], [9.964, 2.03, 16.218], [7.684, 3.158, 15.422], [3.706, 5.019, 24.457], [6.148, 5.015, 24.507], [3.744, 3.272, 22.497], [6.9, 5.066, 18.869], [5.003, 6.766, 24.083], [3.313, 9.462, 16.351], [2.338, 5.017, 22.981], [9.314, 3.039, 20.351], [9.095, 6.873, 20.408], [4.0, 6.88, 20.41], [6.469, 3.266, 22.693], [10.256, 6.766, 24.078], [1.207, 5.042, 17.22], [7.177, 9.432, 18.708], [7.796, 1.622, 20.918], [10.056, 8.857, 19.946], [8.995, 3.265, 22.499], [1.418, 4.832, 19.31], [3.848, 10.378, 20.029], [7.586, 5.016, 22.982], [1.304, 8.31, 19.201], [8.998, 10.264, 22.499], [0.9, 5.016, 24.504], [1.85, 2.038, 14.24], [8.62, 10.326, 20.254], [0.899, 1.515, 24.51], [6.156, 8.517, 24.508], [6.473, 10.265, 22.69], [4.999, 3.266, 24.08], [7.833, 5.13, 20.748], [7.885, 6.916, 18.738], [6.474, 6.767, 22.696], [5.006, 10.264, 24.081], [1.222, 10.266, 22.694], [3.749, 10.263, 22.5], [10.396, 4.73, 20.627], [8.999, 6.767, 22.496], [0.757, 2.775, 19.186], [2.342, 8.517, 22.983], [2.335, 1.516, 22.983], [2.474, 8.438, 20.834], [2.718, 4.904, 20.895], [1.225, 6.768, 22.688], [8.822, 1.058, 18.606], [10.249, 3.265, 24.083], [1.848, 8.115, 17.184], [7.591, 8.516, 22.984], [0.906, 8.514, 24.506], [2.741, 6.578, 18.959], [2.73, 1.681, 10.974], [2.384, 2.238, 16.907], [3.416, 3.515, 18.737], [6.837, 8.155, 17.575], [5.449, 6.043, 10.898], [6.372, 1.137, 16.924], [1.845, 6.402, 16.28], [7.82, 8.673, 16.259], [0.408, 3.34, 12.151], [3.464, 5.886, 15.784], [2.231, 3.65, 11.325], [6.296, 10.307, 15.236], [0.231, 6.618, 19.168], [5.314, 4.765, 11.969], [10.33, 1.175, 20.764], [1.778, 7.088, 12.489], [1.162, 1.622, 15.842], [4.054, 2.108, 14.041], [8.544, 3.823, 18.578], [5.422, 5.132, 15.428], [4.194, 0.337, 15.23], [2.757, 8.34, 14.721], [5.212, 8.688, 16.817], [0.78, 6.433, 14.98], [3.851, 0.171, 17.985], [4.19, 3.984, 10.373]]}, "run_times": ["melt and quench of 2 cells with the learned potential PET-MAD, 64 runs (170 atoms): 2,502 to 6,261 s each on 4 vCPUs (AMD EPYC, Intel Xeon).", "r²SCAN relaxation, 128 runs (170 atoms): 121 to 1,230 s each on 16 vCPUs (AMD EPYC, Intel Xeon).", "HSE06 single point, 4 runs (170 atoms): 420 to 879 s each on 16 vCPUs (AMD EPYC)."]}